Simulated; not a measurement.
{"formula": "KTlSO4", "space_group": "P2_1/m", "property": "band gap", "method": {"name": "HSE06, without phonons or spin–orbit coupling, but for the values that name the coupling", "program": "dft", "known_error": "In our tests on 56 compounds of Tl, Pb or Bi, HSE06 without spin–orbit coupling missed the measured gap by 0.5 eV on average, and was usually too wide."}, "notes": ["HSE06's band edges were sought on its k-mesh, at points where the ground state's bands lie at or near their edges, and where its own levels pointed to a narrower gap. So a place that symmetry doesn't fix is usually taken from those bands, and is only rough.", "The change that spin–orbit coupling makes to the gap is from HSE06 made self-consistent with it.", "In our tests on 16 gaps under 4 eV, HSE06 with the coupling was 0.2 eV narrower than measured on average, and it can be 1 eV narrower in an ionic crystal.", "Coordinates of k are in the reciprocal axes of the conventional cell."], "structure": {"cell": {"a": 5.721, "b": 5.734, "c": 8.055, "beta": 107.88}, "sites": [["K", "2e", 0.2061, 0.25, 0.0112], ["Tl", "2e", 0.319, 0.25, 0.5633], ["S", "2e", 0.8035, 0.25, 0.2214], ["O", "2e", 0.5995, 0.25, 0.2984], ["O", "2e", 0.7056, 0.25, 0.0278], ["O", "4f", 0.0404, 0.5389, 0.7208]], "relaxed_in": "r²SCAN", "starting_structure": "a calculated one from the Alexandria database"}, "values": {"band_gap_eV": 5.87, "gap_type": "indirect, but nearly direct", "valence_top_at": "near k = (0.49, 0.35, 0)", "conduction_bottom_at": "zone-boundary point k = (0, 0, 0.5)", "least_direct_gap_eV": 5.89, "least_direct_gap_at": "near k = (0.49, 0.35, 0)", "band_gap_with_spin_orbit_eV": 5.6, "gap_type_with_spin_orbit": "direct, or nearly so", "least_direct_gap_with_spin_orbit_eV": 5.6}, "ground_state": {"method": "r²SCAN", "program": "dft", "energy_above_hull_meV_per_atom": 21, "band_gap_eV": 5.0, "band_gap_with_spin_orbit_eV": 4.72, "magnetic_order": "none"}, "run_times": {"this_property": ["HSE06 single point with band energies, 2 runs (14 atoms): 19 s (24 k-points, bands at 8 k-points) and 30 s (18 k-points, bands at 2 k-points) on 16 vCPUs (Intel Xeon).", "HSE06+SOC single point with band energies (14 atoms, 18 k-points, bands at 2 k-points): 1.8 min on 16 vCPUs (Intel Xeon).", "Together these used 41 vCPU-minutes."]}}